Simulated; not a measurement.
{"formula": "Pd", "space_group": "Fm-3m", "property": "magnetocrystalline anisotropy and orbital moments", "method": {"name": "r²SCAN with spin–orbit coupling, by second variation with a local stand-in for r²SCAN's exchange–correlation kernel in the spins' response", "program": "dft", "known_error": "We haven't tested its orbital moments against measurements."}, "notes": ["Orbital moments are means over a site's atoms, within atomic spheres, in second variation, and positive where parallel to the atom's spin.", "The finest k-mesh has 2,744 points, with 23 empty bands and a smearing of 0.1 eV."], "caution": "The crystal's structure or ground state is in some doubt; see the notes after the results.", "structure": {"cell": {"a": 3.912}, "sites": [["Pd", "4a", 0, 0, 0]], "relaxed_in": "r²SCAN", "starting_structure": "a measured one from the Crystallography Open Database"}, "values": {"anisotropy_constant_MJ_per_m3": null, "spin_magnetisation_T": 0.37, "orbital_moments_μB": {"spins along a": {"Pd": 0.059}}}, "ground_state": {"method": "r²SCAN", "program": "dft", "energy_above_hull_meV_per_atom": 0, "magnetic_order": "ferromagnetic"}, "notes_on_the_results": {"notes": ["Spin–orbit coupling is added to the collinear state by second variation. In r²SCAN the spin moments within atomic spheres are Pd 0.50 μB.", "The crystal and its order are cubic, so to second order in the coupling no direction is favoured. The fourth-order constant that is left isn't calculated. In a metal it is usually some hundredths of a MJ/m³, but can be much more where an atom has a large orbital moment.", "The remaining notes are on the crystal's structure and ground state.", "Learned potentials relaxed some other structures of this formula and put them higher, and DFT didn't calculate them, so one may still be lower.", "DFT often gives a metal weak moments that the real one lacks, so this one's may not be real."]}, "run_times": {"this_property": ["r²SCAN single point with force-theorem magnetic anisotropy (1 atom, 14×14×14 k-mesh, spin-polarised): 6 s on 4 vCPUs (Intel Xeon)."]}}